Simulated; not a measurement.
{"formula": "Ac2MgMnO6", "space_group": "Fm-3m", "property": "effective masses", "method": {"name": "r²SCAN+U without spin–orbit coupling or phonons, as the bare bands' conductivity masses, averaged over each edge's carriers at 300 K", "program": "The DFT code and BoltzTraP2 26.3.1"}, "notes": ["The distance to the next band is the least at one k-point, among the states within 0.1 eV of the edge.", "The masses are averaged over magnetic domains.", "Spin–orbit coupling on its heavy atoms can change the masses markedly.", "The moments are held in their order, which a real crystal may have lost at 300 K. Another order, even of nearly the same energy, can halve or double a heavy mass.", "These masses can depend strongly on the U, and with the same U two codes differed by a quarter in one of our tests. Real carriers in such a crystal may hop as small polarons, which are left out.", "The remaining notes are on the crystal's structure and ground state.", "In our tests on oxides, the gap in r²SCAN with a U missed measured ones by 0.5 eV on average, and was about as often too wide as too narrow.", "With spin–orbit coupling a gap in r²SCAN+U is usually too narrow, so it needn't be nearer the real one than the gap without.", "r²SCAN+U can choose the wrong magnetic order, or give one to a crystal that really has none."], "caution": "Some of these results are doubtful; see the notes after them.", "values": {"electron_mass_mₑ": 1.2, "electron_density_of_states_mass_mₑ": 1.3, "effective_density_of_conduction_states_at_300_K_per_cm3": 3.6e+19, "distance_to_the_next_conduction_band_of_its_spin_eV": 0.41, "hole_mass_mₑ": 3.2, "hole_density_of_states_mass_mₑ": 8.5, "effective_density_of_valence_states_at_300_K_per_cm3": 6.3e+20, "distance_to_the_next_valence_band_of_its_spin_eV": 0.0}, "structure": {"cell": {"a": 7.863}, "sites": [["Mg", "4a", 0, 0, 0], ["Mn", "4b", 0.5, 0.5, 0.5], ["Ac", "8c", 0.25, 0.25, 0.25], ["O", "24e", 0.2586, 0, 0]], "relaxed_in": "r²SCAN+U (U = 1.7 eV on Mn)", "starting_structure": "a calculated one from the Alexandria database"}, "ground_state": {"method": "r²SCAN+U", "program": "dft", "energy_above_hull_meV_per_atom": 0, "magnetic_order": "antiferromagnetic"}, "notes_on_the_results": {"notes": ["The magnetic cell is twice as large as the crystal's primitive cell. That folds the bands, so the next band can be the same one, brought from another wavevector."], "on_the_method": {"known_error": "We have no test on magnets or on bands as narrow as its holes', whose masses depend strongly on the functional and the U, and whose real carriers often hop as small polarons."}}, "run_times": {"this_property": ["r²SCAN+U single point with band energies, 7 runs (20 atoms, 216 k-points, spin-polarised): from 16 s (bands at 1 k-point) to 89 s (bands at 320 k-points) on 16 vCPUs, summing to 5.7 min.", "BoltzTraP2, band interpolation and Boltzmann transport (20 atoms, 20 bands, 477 irreducible k-points): 15 s on 4 vCPUs (AMD EPYC).", "Together these used 92 vCPU-minutes."]}}